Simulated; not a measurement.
{"material": "amorphous SiO₂/largely crystalline HfO₂ with an oxide layer of 50% Li and 50% Nb", "family": "dipole layers between amorphous silica and largely crystalline hafnia", "design": {"dopant": "Li", "codopant": "Nb", "share": 50}, "added_cations_1e14_per_cm2": {"Li": 3.63, "Nb": 3.63}, "method": "Learned potentials made this structure. NEP89 quenched the two films, and PET-MAD relaxed them, and then, with every mass set to 25 u, melted the middle of the stack at 5000 K, held it at 3200 K for 4.5 ps, cooled it to 1400 K in 9 ps and then to 100 K, and relaxed it. r²SCAN at 500 eV (PAW, Γ point, dipole correction) then relaxed it for up to 12 steps, towards 0.12 eV/Å. Atoms tagged 0 stayed where the potentials put them, and those tagged 2 moved as one body. The undoped stacks' and crystalline oxides' values were calculated beforehand in the DFT code, with the same PAW files. A threshold shift is the vacuum step of a blank, which is the same stack with a layer of HfO₂, less this stack's.", "check_against_measurements": "This method missed its check: for six elements, differences between mean shifts were 0.32 V off, where 0.25 was allowed and predicting no change gives 0.44. That supports a large change's direction, and not its size. The other quantities are unchecked. No measured shift was compared for Li. No measured shift was compared for Nb.", "limits": "There is no silicon channel, gate metal or fixed charge, and the layer was put at the interface by hand. The potentials have no explicit long-range electrostatics. PET-MAD's energies favour large dipoles more than r²SCAN's do, so it probably exaggerates differences between layers. The slab's free faces can set its gap. The melt's height is fixed by an assumed volume for each oxide, which the added thickness mostly repeats.", "note": "This is one small glass. Its step scatters from glass to glass by 0.6 to 1.2 V, depending on the layer, so only the mean of many is a prediction. A state's shares are as the DFT code divides it among the atoms, and another division would give other shares.", "zero_of_the_shifts": "The blank only adds HfO₂ to HfO₂, which should shift nothing, yet its vacuum step lies 0.26 ± 0.05 V from that of the stack with no layer, for an unknown cause. So the zero of these shifts is unsure by about that much, and those from the blank were mostly more negative than the measured ones.", "threshold_shift_of_all_cells_V": {"mean": -0.575, "standard_error": 0.079, "cells": 125, "mean_from_the_stack_with_no_layer": -0.315}, "r2SCAN": {"vacuum_step_hafnia_less_silica_eV": -1.84, "slab_gap_eV": 3.508, "highest_filled_state_shares": {"Si": 0.04, "O": 0.94, "Hf": 0.0, "Li": 0.02, "Nb": 0.0}, "lowest_empty_state_shares": {"Si": 0.01, "O": 0.32, "Hf": 0.04, "Li": 0.0, "Nb": 0.63}, "threshold_shift_V": 0.573, "largest_force_left_eV_per_angstrom": 0.105, "dopants": {"Li": {"effective_coordination_number": 2.73, "oxygen_bond_angstrom": 1.945, "share_of_its_oxygens_on_Si": 0.5, "share_of_its_oxygens_on_Hf": 0.5}, "Nb": {"effective_coordination_number": 4.5, "oxygen_bond_angstrom": 1.908, "share_of_its_oxygens_on_Si": 0.39, "share_of_its_oxygens_on_Hf": 0.5}}, "Si_O_Si_bridges": 43, "oxygens_on_one_Si": 10, "O_O_bonds": 0}, "structure_from_the_learned_potentials": {"cell_angstrom": [10.5, 10.5, 28.0], "elements": "Si O Si O O O O O O Si O O Si O O O Si O O O Si O O O Si O O O O O Si O Si Si Si Si Si Si O O O O O Si Si O O O Si O O Si O Si Si O O Si O Si O O O O Si O O O O O Si O O O O Hf O O O O Hf O O Hf O Hf Hf O O O O O Hf O Hf O Hf O Hf Hf Hf O Hf O Hf O Hf O Hf O O Hf O O Hf O Hf O O O O O O Hf Hf Hf Hf O O O O Hf O O O O O O O O O Hf O O Li O O O Nb O Nb O Li O O O Li Nb Li O O O O Nb", "tags": "11010110011110111000000011111010111100011100100100101001100110111001000112222112122212121111211211121212221122211211221112111221122222221111221211111111111111111111", "positions_angstrom": [[8.268, 3.215, 11.477], [6.631, 0.913, 14.469], [9.562, 9.841, 6.307], [10.397, 6.786, 11.015], [8.583, 8.67, 5.699], [0.756, 2.551, 12.384], [3.057, 2.242, 11.151], [3.155, 3.699, 7.862], [9.185, 4.072, 5.602], [3.25, 5.401, 11.229], [2.451, 0.014, 10.02], [0.244, 9.227, 11.855], [7.822, 8.11, 9.5], [2.905, 9.26, 7.595], [4.134, 8.508, 9.743], [5.6, 3.079, 9.866], [2.715, 9.124, 9.207], [1.441, 1.63, 7.298], [7.373, 2.01, 5.782], [2.531, 6.176, 7.312], [7.741, 3.559, 6.233], [5.068, 5.57, 7.592], [2.299, 7.861, 5.372], [6.284, 1.317, 8.053], [3.271, 0.638, 11.29], [1.154, 2.911, 9.577], [9.305, 8.748, 9.63], [4.483, 4.563, 11.859], [2.942, 8.348, 13.831], [8.574, 0.166, 7.324], [5.218, 9.146, 10.782], [7.752, 3.458, 7.889], [4.132, 7.489, 13.114], [6.886, 2.549, 8.974], [5.457, 3.342, 11.485], [5.395, 1.932, 14.155], [7.122, 0.737, 6.797], [2.515, 6.272, 5.694], [0.587, 4.054, 7.318], [5.012, 6.665, 14.123], [7.995, 2.3, 10.154], [3.534, 5.638, 9.679], [2.121, 0.061, 5.394], [1.067, 1.28, 5.729], [8.979, 6.11, 11.336], [4.037, 5.784, 5.218], [10.129, 0.573, 5.395], [1.423, 8.231, 9.563], [3.575, 5.255, 8.146], [0.416, 9.106, 6.819], [5.243, 2.135, 12.543], [7.108, 8.424, 6.398], [9.227, 4.505, 11.222], [5.492, 5.781, 6.032], [1.964, 9.177, 6.269], [6.729, 9.04, 10.249], [5.12, 8.454, 12.239], [1.657, 3.068, 8.034], [7.347, 8.009, 7.958], [1.638, 3.043, 11.124], [7.878, 6.648, 10.248], [6.373, 9.893, 6.239], [3.154, 6.755, 12.037], [1.886, 4.602, 11.425], [0.124, 8.348, 10.545], [0.985, 2.749, 5.02], [1.237, 5.369, 5.146], [4.808, 0.198, 10.968], [6.233, 7.219, 5.766], [6.572, 4.59, 5.706], [0.334, 4.105, 5.717], [8.509, 6.623, 12.84], [5.982, 2.134, 17.324], [2.497, 8.237, 21.16], [0.734, 3.304, 22.975], [4.246, 7.123, 21.446], [5.992, 5.717, 20.961], [0.767, 1.291, 19.186], [4.328, 1.701, 19.34], [7.75, 0.497, 22.912], [6.208, 0.567, 18.716], [4.242, 3.308, 22.973], [0.74, 0.494, 22.918], [4.24, 1.872, 21.448], [8.782, 2.275, 12.668], [0.746, 7.12, 21.453], [9.392, 5.56, 18.798], [7.738, 3.306, 22.971], [7.576, 4.598, 18.211], [9.463, 6.761, 17.148], [2.132, 9.16, 18.058], [2.681, 1.582, 17.349], [9.488, 4.456, 22.548], [10.033, 4.811, 14.146], [5.907, 5.73, 18.752], [2.484, 0.46, 20.963], [9.317, 0.342, 18.866], [2.433, 6.884, 17.116], [6.972, 3.811, 16.361], [2.488, 4.455, 22.548], [2.713, 0.334, 18.889], [5.99, 2.988, 21.153], [0.755, 8.123, 16.769], [4.238, 5.747, 22.914], [0.736, 1.87, 21.446], [4.252, 8.555, 22.975], [7.9, 8.264, 17.613], [0.72, 6.588, 19.278], [5.991, 4.457, 22.542], [7.746, 8.556, 22.972], [5.996, 8.24, 21.151], [4.011, 8.234, 17.508], [10.32, 3.95, 18.286], [9.489, 5.716, 20.967], [2.496, 5.658, 18.802], [4.255, 4.438, 19.28], [9.499, 9.708, 22.544], [9.5, 8.238, 21.159], [4.34, 9.208, 15.792], [9.58, 1.333, 17.135], [7.656, 9.577, 19.203], [0.751, 8.553, 22.98], [5.953, 7.42, 17.42], [4.157, 3.104, 17.79], [0.798, 2.534, 17.33], [7.741, 1.872, 21.442], [5.999, 9.705, 22.543], [7.737, 6.898, 19.283], [7.298, 10.25, 16.948], [5.993, 0.463, 20.961], [7.737, 5.749, 22.92], [7.746, 7.123, 21.447], [4.243, 0.497, 22.916], [2.487, 2.984, 21.163], [9.494, 0.463, 20.956], [2.482, 5.712, 20.965], [4.555, 9.791, 18.653], [5.26, 4.729, 17.052], [4.119, 6.961, 19.234], [7.89, 8.059, 15.448], [0.74, 5.745, 22.925], [2.497, 9.706, 22.548], [7.812, 1.661, 19.35], [9.488, 2.99, 21.154], [9.826, 0.14, 12.552], [2.319, 4.061, 17.593], [4.052, 1.279, 14.798], [7.654, 5.383, 15.329], [8.21, 0.814, 15.549], [9.385, 0.125, 14.449], [10.143, 3.053, 13.942], [5.708, 3.388, 14.781], [5.875, 5.078, 13.796], [0.136, 7.466, 14.925], [9.835, 9.176, 17.779], [1.516, 9.769, 15.581], [5.936, 7.807, 15.256], [8.894, 6.666, 14.702], [1.044, 8.183, 13.244], [6.895, 3.967, 11.94], [2.779, 0.17, 12.757], [0.773, 2.545, 15.32], [8.49, 2.745, 15.321], [3.053, 10.099, 14.635]]}, "structure_after_r2SCAN": {"cell_angstrom": [10.5, 10.5, 28.0], "elements": "Si O Si O O O O O O Si O O Si O O O Si O O O Si O O O Si O O O O O Si O Si Si Si Si Si Si O O O O O Si Si O O O Si O O Si O Si Si O O Si O Si O O O O Si O O O O O Si O O O O Hf O O O O Hf O O Hf O Hf Hf O O O O O Hf O Hf O Hf O Hf Hf Hf O Hf O Hf O Hf O Hf O O Hf O O Hf O Hf O O O O O O Hf Hf Hf Hf O O O O Hf O O O O O O O O O Hf O O Li O O O Nb O Nb O Li O O O Li Nb Li O O O O Nb", "tags": "11010110011110111000000011111010111100011100100100101001100110111001000112222112122212121111211211121212221122211211221112111221122222221111221211111111111111111111", "positions_angstrom": [[8.364, 3.239, 11.397], [6.949, 0.953, 14.297], [9.562, 9.841, 6.307], [10.546, 6.743, 10.88], [8.583, 8.67, 5.699], [0.894, 2.382, 12.275], [3.225, 2.269, 11.043], [3.155, 3.699, 7.862], [9.185, 4.072, 5.602], [3.314, 5.394, 11.24], [2.601, 0.009, 9.995], [0.368, 9.206, 11.754], [7.95, 8.105, 9.448], [2.905, 9.26, 7.595], [4.31, 8.528, 9.658], [5.646, 3.15, 9.805], [2.853, 9.116, 9.193], [1.441, 1.63, 7.298], [7.373, 2.01, 5.782], [2.531, 6.176, 7.312], [7.741, 3.559, 6.233], [5.068, 5.57, 7.592], [2.299, 7.861, 5.372], [6.284, 1.317, 8.053], [3.472, 0.67, 11.202], [1.196, 2.907, 9.579], [9.454, 8.7, 9.511], [4.586, 4.591, 11.838], [3.152, 8.397, 13.791], [8.574, 0.166, 7.324], [5.389, 9.171, 10.701], [7.752, 3.458, 7.889], [4.293, 7.504, 13.046], [6.906, 2.544, 8.954], [5.574, 3.402, 11.416], [5.694, 1.959, 14.021], [7.122, 0.737, 6.797], [2.515, 6.272, 5.694], [0.587, 4.054, 7.318], [5.226, 6.68, 14.011], [8.017, 2.272, 10.13], [3.526, 5.632, 9.68], [2.121, 0.061, 5.394], [1.067, 1.28, 5.729], [9.125, 6.092, 11.213], [4.037, 5.784, 5.218], [10.129, 0.573, 5.395], [1.601, 8.188, 9.557], [3.575, 5.255, 8.146], [0.416, 9.106, 6.819], [5.441, 2.146, 12.425], [7.108, 8.424, 6.398], [9.358, 4.488, 11.091], [5.492, 5.781, 6.032], [1.964, 9.177, 6.269], [6.921, 9.061, 10.25], [5.237, 8.484, 12.152], [1.657, 3.068, 8.034], [7.347, 8.009, 7.958], [1.772, 3.004, 11.084], [7.997, 6.632, 10.165], [6.373, 9.893, 6.239], [3.249, 6.759, 12.036], [1.983, 4.547, 11.488], [0.257, 8.313, 10.455], [0.985, 2.749, 5.02], [1.237, 5.369, 5.146], [4.997, 0.231, 10.853], [6.233, 7.219, 5.766], [6.572, 4.59, 5.706], [0.334, 4.105, 5.717], [8.708, 6.623, 12.72], [6.344, 2.162, 17.109], [2.877, 8.253, 20.931], [1.114, 3.319, 22.746], [4.626, 7.139, 21.218], [6.372, 5.732, 20.732], [1.136, 1.316, 18.973], [4.691, 1.726, 19.117], [8.13, 0.512, 22.683], [6.573, 0.593, 18.494], [4.622, 3.323, 22.745], [1.121, 0.51, 22.689], [4.62, 1.888, 21.22], [8.922, 2.358, 12.605], [1.126, 7.136, 21.225], [9.754, 5.574, 18.575], [8.118, 3.322, 22.742], [7.936, 4.62, 18.009], [9.81, 6.761, 16.925], [2.503, 9.142, 17.922], [3.039, 1.589, 17.132], [9.868, 4.472, 22.319], [10.326, 4.871, 13.972], [6.271, 5.749, 18.537], [2.864, 0.476, 20.734], [9.686, 0.358, 18.644], [2.827, 6.9, 16.896], [7.312, 3.857, 16.163], [2.868, 4.471, 22.32], [3.084, 0.347, 18.669], [6.37, 3.004, 20.924], [1.125, 8.136, 16.606], [4.619, 5.763, 22.686], [1.116, 1.886, 21.217], [4.632, 8.571, 22.746], [8.26, 8.282, 17.413], [1.093, 6.62, 19.033], [6.371, 4.473, 22.314], [8.126, 8.572, 22.744], [6.377, 8.256, 20.923], [4.392, 8.253, 17.303], [10.69, 3.978, 18.055], [9.869, 5.732, 20.739], [2.867, 5.682, 18.571], [4.627, 4.45, 19.068], [9.879, 9.724, 22.315], [9.88, 8.254, 20.931], [4.682, 9.254, 15.611], [9.948, 1.336, 16.916], [8.017, 9.597, 18.994], [1.131, 8.568, 22.752], [6.317, 7.435, 17.209], [4.514, 3.125, 17.572], [1.165, 2.543, 17.118], [8.121, 1.888, 21.213], [6.379, 9.721, 22.315], [8.11, 6.918, 19.068], [7.651, 10.274, 16.762], [6.374, 0.479, 20.732], [8.117, 5.764, 22.692], [8.126, 7.139, 21.219], [4.623, 0.512, 22.688], [2.867, 3.0, 20.934], [9.875, 0.478, 20.728], [2.862, 5.728, 20.736], [4.925, 9.821, 18.429], [5.605, 4.77, 16.85], [4.492, 6.975, 19.022], [8.225, 8.123, 15.264], [1.12, 5.761, 22.696], [2.878, 9.721, 22.32], [8.184, 1.681, 19.122], [9.868, 3.006, 20.926], [10.124, 0.274, 12.352], [2.683, 4.072, 17.385], [4.371, 1.317, 14.702], [7.976, 5.449, 15.184], [8.536, 0.83, 15.36], [9.714, 0.163, 14.26], [10.374, 3.106, 13.812], [6.03, 3.422, 14.613], [6.112, 5.121, 13.629], [0.468, 7.525, 14.755], [10.189, 9.178, 17.586], [1.803, 9.857, 15.519], [6.282, 7.809, 15.05], [9.23, 6.716, 14.544], [1.293, 8.273, 13.115], [7.015, 4.05, 11.841], [3.019, 0.214, 12.685], [1.089, 2.616, 15.126], [8.821, 2.782, 15.183], [3.332, 10.16, 14.544]]}, "run_times": ["melt and quench of 2 cells with the learned potential PET-MAD, 64 runs (164 atoms): 2,127 to 5,883 s each on 4 vCPUs (AMD EPYC, Intel Xeon).", "r²SCAN relaxation, 125 runs (164 atoms): 100 to 627 s each on 16 vCPUs (AMD EPYC, Intel Xeon).", "HSE06 single point, 4 runs (164 atoms): 667 to 823 s each on 16 vCPUs (AMD EPYC, Intel Xeon)."]}